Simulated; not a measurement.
{"formula": "Ta6NbRu", "space_group": "I4/mmm", "property": "optical response and colour of a metal", "method": {"name": "r²SCAN", "program": "dft", "known_error": "In our tests on 21 metals, its reflectance near 633 nm missed the measured one by 4 percentage points in the median, but by 19 to 28 in copper, TiN and AuAl₂, and in an earlier test by 38 in VN."}, "notes": ["The spectrum is that of independent particles, without local fields or spin–orbit coupling. The free electrons' damping isn't calculated, but taken as 0.1 eV. The transitions between bands are smeared by 0.1 eV, and their lifetimes, which would smooth peaks and dips, are left out.", "A reflectance is a flat surface's at normal incidence, and the colour is that of its mirror reflection in daylight. They and ε are means over polarisations. The film is free-standing and has that mean ε, and the sunlight is AM1.5G. The sphere is far smaller than the wavelength, and a value for a range is a mean over photon energy.", "The lowest plasmon is taken as the first energy at which ε₁ rises through zero with an ε₂ under 2, or under 5 if that zero is sharp. The strongest peak of energy loss can lie far higher. Over 8 eV ε₁ often grazes zero, so the plasmon can be many eV wide, and another zero could have counted. Its energy hasn't been tested against measurement."], "values": {"unscreened_plasma_energy_of_free_electrons_eV": 6.06, "least_unscreened_plasma_energy_over_polarisations_eV": 4.77, "polarisation_of_plasmon_and_onset": "across c", "lowest_plasmon_eV": 14.61, "interband_onset_eV": null, "reflectance_percent": {"450 nm": 54, "550 nm": 56, "633 nm": 58, "650 nm": 58}, "permittivity_at_633_nm": {"ε1": -2.1, "ε2": 23}, "interband_ε2": {"0.5 eV": 79, "0.75 eV": 52, "1 eV": 37, "1.25 eV": 32, "1.5 eV": 28, "2 eV": 22, "3 eV": 19, "5 eV": 15}, "plasmonic_quality_−ε1/ε2_at_633_nm": 0.09, "colour_CIELAB": {"L*": 80, "a*": 0, "b*": 2, "C*": 2}, "sunlight_absorbed_by_an_opaque_piece_percent": 35, "daylight_through_a_10_nm_film_percent": 19, "width_of_hyperbolic_range_eV": 0.0, "absorption_of_a_small_sphere_in_water_um2_per_um3": {"400 to 700 nm": 12, "700 to 1350 nm": 4.2}, "mean_interband_ε2_from_800_to_2500_nm": 42}, "structure": {"cell": {"a": 4.586, "c": 13.151}, "sites": [["Ta", "4e", 0, 0, 0.2471], ["Ta", "8g", 0, 0.5, 0.1211], ["Nb", "2a", 0, 0, 0], ["Ru", "2b", 0, 0, 0.5]], "relaxed_in": "r²SCAN", "starting_structure": "a guess, made by putting other elements into another crystal's structure, and relaxing or resizing it with learned potentials"}, "ground_state": {"method": "r²SCAN", "program": "dft", "energy_above_hull_meV_per_atom": 7, "magnetic_order": "none"}, "notes_on_the_results": {"notes": ["The DFT code found the electrons' ground state again for the spectrum, with its own PAW datasets, at the structure that an earlier build had relaxed. The spectrum's ε₁ includes, at each photon energy, the part from the empty bands above those that are summed, and from the atoms' cores where their datasets allow that.", "The free electrons' plasma energy is 6.06 eV (6.6 across c and 4.8 along c). The plasmon is given for light polarised across c, where the crystal conducts best. That polarisation's ε₁ first rises through zero at 4.07 eV, but with an ε₂ of 13 that is too damped to count as a plasmon. The lowest zero that is sharp, or has little loss, is the plasmon at 14.61 eV.", "For light polarised across c, the ε₂ of the transitions between bands is already over 1 at 0.3 eV, the lowest energy that is looked at, so no onset is given. A clear window, in which it stays under 1 just above the plasmon, is looked for only where the plasmon lies under 5 eV.", "At 633 nm, by axis, ε is −3.6 + 21i across c and 0.92 + 26i along c.", "The absorption of a small sphere of it in water has no strong, clear peak between 0.5 and 5 eV, but rises to 34 μm² per μm³ by 5 eV. The sphere's plasmon needs ε₁ near −3.5 and a small ε₂.", "From 1.84 eV to 2.25 eV, ε₁ is negative for one polarisation and positive for another, and that is the widest of several such stretches. But to count as hyperbolic it has to be larger in size than ε₂ in both, and no such range is 0.05 eV wide. Within that stretch it comes nearest at 2.08 eV, where ε is −2.6 + 22i across c and 1.6 + 26i along c."]}, "run_times": {"this_property": ["r²SCAN single point with independent-particle optics (8 atoms, 512 k-points, 84 empty bands, k·p interpolation between the k-points): 70 s on 16 vCPUs (Intel Xeon)."]}}